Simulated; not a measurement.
{"formula": "Ca2Ni3RhSb4", "space_group": "P-4m2", "property": "optical response and colour of a metal", "method": {"name": "r²SCAN", "program": "dft", "known_error": "In our tests on 21 metals, its reflectance near 633 nm missed the measured one by 4 percentage points in the median, but by 19 to 28 in copper, TiN and AuAl₂, and in an earlier test by 38 in VN."}, "notes": ["The spectrum is that of independent particles, without local fields or spin–orbit coupling. The free electrons' damping isn't calculated, but taken as 0.1 eV. The transitions between bands are smeared by 0.1 eV, and their lifetimes, which would smooth peaks and dips, are left out.", "A reflectance is a flat surface's at normal incidence, and the colour is that of its mirror reflection in daylight. They and ε are means over polarisations. The film is free-standing and has that mean ε, and the sunlight is AM1.5G. The sphere is far smaller than the wavelength, and a value for a range is a mean over photon energy.", "The lowest plasmon is taken as the first energy at which ε₁ rises through zero with an ε₂ under 2, or under 5 if that zero is sharp. The strongest peak of energy loss can lie far higher. Over 8 eV ε₁ often grazes zero, so the plasmon can be many eV wide, and another zero could have counted. Its energy hasn't been tested against measurement."], "structure": {"cell": {"a": 4.442, "c": 10.182}, "sites": [["Ca", "2g", 0, 0.5, 0.2422], ["Ni", "1a", 0, 0, 0], ["Ni", "2g", 0, 0.5, 0.6233], ["Rh", "1b", 0.5, 0.5, 0], ["Sb", "1c", 0.5, 0.5, 0.5], ["Sb", "1d", 0, 0, 0.5], ["Sb", "2g", 0, 0.5, 0.8676]], "relaxed_in": "r²SCAN", "starting_structure": "a calculated one from the Alexandria database"}, "values": {"unscreened_plasma_energy_of_free_electrons_eV": 3.95, "least_unscreened_plasma_energy_over_polarisations_eV": 2.81, "polarisation_of_plasmon_and_onset": "across c", "lowest_plasmon_eV": 14.97, "interband_onset_eV": null, "reflectance_percent": {"450 nm": 38, "550 nm": 42, "633 nm": 51, "650 nm": 52}, "permittivity_at_633_nm": {"ε1": -3.2, "ε2": 11}, "interband_ε2": {"0.5 eV": 56, "0.75 eV": 48, "1 eV": 28, "1.25 eV": 22, "1.5 eV": 14, "2 eV": 10, "3 eV": 8.7, "5 eV": 7.3}, "plasmonic_quality_−ε1/ε2_at_633_nm": 0.3, "colour_CIELAB": {"L*": 72, "a*": 6, "b*": 6, "C*": 8}, "sunlight_absorbed_by_an_opaque_piece_percent": 43, "daylight_through_a_10_nm_film_percent": 42, "width_of_hyperbolic_range_eV": 0.0, "absorption_of_a_small_sphere_in_water_um2_per_um3": {"400 to 700 nm": 23, "700 to 1350 nm": 7.3}, "mean_interband_ε2_from_800_to_2500_nm": 32}, "ground_state": {"method": "r²SCAN", "program": "dft", "energy_above_hull_meV_per_atom": 30, "magnetic_order": "none"}, "notes_on_the_results": {"notes": ["The free electrons' plasma energy is 3.95 eV (4.4 across c and 2.8 along c). The plasmon is given for light polarised across c, where the crystal conducts best. That polarisation's ε₁ first rises through zero at 2.25 eV, but with an ε₂ of 10 that is too damped to count as a plasmon. The lowest zero that is sharp, or has little loss, is the plasmon at 14.97 eV.", "Up to 8 eV, the mean ε₂ of the transitions between bands has a local peak of 8.4 at 6.3 eV. For light polarised across c, the ε₂ of the transitions between bands is already over 1 at 0.3 eV, the lowest energy that is looked at, so no onset is given. A clear window, in which it stays under 1 just above the plasmon, is looked for only where the plasmon lies under 5 eV.", "At 633 nm, depending on the polarisation, it reflects 49% across c and 56% along c, a contrast of 8 points by the unrounded values.", "The absorption of a small sphere of it in water has no strong, clear peak between 0.5 and 5 eV, but rises to 64 μm² per μm³ by 5 eV. The sphere's plasmon needs ε₁ near −3.5 and a small ε₂.", "From 5.25 eV to 6.32 eV, ε₁ is negative for one polarisation and positive for another, and that is the widest of several such stretches. But to count as hyperbolic it has to be larger in size than ε₂ in both, and no such range is 0.05 eV wide. Within that stretch it comes nearest at 5.41 eV, where ε is −0.91 + 6.4i across c and 0.71 + 5.0i along c."]}, "run_times": {"this_property": ["r²SCAN single point with independent-particle optics (10 atoms, 294 k-points, 147-point k-mesh for the optics, 166 bands, k·p interpolation between the k-points): 3.6 min on 4 vCPUs (Intel Xeon)."]}}